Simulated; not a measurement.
{"step": "Al(CH3)* + H* → Al* + CH4*", "face": "η₂-CuAl(001)", "about": "Part of a network of reactions for the thermal atomic layer deposition of CuAl on itself. The slab was cut from the crystal at rev-vdW-DF2's lattice (a = 12.064, b = 4.085, c = 6.914 Å), and is 11.3 Å thick, with its lowest 70% of atoms held and Al and Cu outermost. That cell is monoclinic, with β = 124.9°. In rev-vdW-DF2 it had the lowest surface energy of 43 endings of 6 low-index faces that aren't polar, each in its smallest cell, at chemical potentials midway between those of the film's equilibria with its two neighbouring solids. In rev-vdW-DF2's tests of this slab with Cl, CO and an adatom, a finer k-mesh than the energies' moved an energy of adsorption by up to 0.02 eV (1.6%), a wider cell (where the site was the same) by 0.01 eV (1.1%), and more held layers by 0.05 eV (3.6%), where the percentages are of those energies' mean size. The film is taken to be this form of the crystal, though it may grow in another, or be amorphous.", "method": "Plane-wave PAW DFT in our DFT code. rev-vdW-DF2 made the structures and vibrations, from starts that learned potentials proposed, and r²SCAN+rVV10, optB88-vdW and RPBE are single points on those structures. optB88-vdW is close kin to rev-vdW-DF2, so their agreement shows little, and RPBE has no dispersion, so it binds large fragments too weakly. A star marks what is adsorbed. Each fragment is alone in its cell on a clean face, where a film that grows is crowded and rough. Energies are electronic, with no zero-point energy unless they say so. The slab is Al60Cu55, with its lowest 80 atoms held, in a cell of 1.23 nm² by 30 Å, with a dipole correction. Its k-mesh is 2×2 shifted for structures and 3×3 shifted for energies, which are extrapolated from a Gaussian smearing of 0.2 eV. Each energy had a search for lower electronic states. rev-vdW-DF2's also tested for a magnet, and the other methods have spin only where it found one. Wavenumbers are with the slab held still, so by the reduced mass the stretch of a bond to one of its atoms is too low, by up to about half where that atom is much the lighter. Reactants and products are each at their lowest found, and apart, from runs that aren't among those timed here. Atoms count as bonded within 1.22 times the sum of their covalent radii plus 0.1 Å, and hollows of different stacking aren't told apart.", "search": "The learned potential PET-MAD began 18 scans and 40 guesses with the bonds half made, and refined the lowest, which it also tried at 24 other places. Another learned potential climbed from 32 copies of the lowest tops. DFT tried 4 of the lowest paths, and a lower one may exist. Moves between sites and conformers are taken to be faster than the step. One calculator jumped between all these structures, which is the likely cause of any warning on its trajectory's energy.", "known_errors": ["Against 15 barriers of small molecules on Ru, Rh, Ir and NiAl, derived from measurements (three are those of functionals that match molecular beams, one of them RPBE), the mean absolute error was 0.41 eV (46% of the mean size) in rev-vdW-DF2, 0.50 (55%) in r²SCAN+rVV10, 0.35 (39%) in optB88-vdW and 0.16 (18%) in RPBE. On average rev-vdW-DF2 put the 7 from the gas 0.56 eV (77%) too low, the 5 splittings on the surface 0.29 eV (31%) too low and the 3 recombinations 0.28 eV (22%) too high. In rev-vdW-DF2, 29 differences between them of over 0.2 eV (0.87 on average) were 58% off, and 86% had the right sign. So rev-vdW-DF2 missed our pass mark (0.2 eV and 25%, with differences under 50% off and 85% right in sign). RPBE met it. Trends between faces are barely tested. No measured case had a halogen, a precursor or a large ligand, or was on Mo or a silicide.", "In all 26 whole reactions that were checked against tabulated enthalpies (of metal halides, carbonyls and RuO₄), all four methods put the way from the gaseous precursor to the film too far uphill, by a mean 1.6 to 1.9 eV a molecule (47% to 57% of the mean size). Their spread doesn't show this error, and how it's shared among the steps is unknown.", "A random 162 steps were searched again on PET-MAD alone, about three times as hard and from another seed. In rev-vdW-DF2 its top was over 0.1 eV lower (about 14% of a typical barrier) in 24, and that much higher in 11. Only 10 of the lower ones were converged saddles that lead to the products, and those were at most 0.5 eV lower.", "As a test of the program alone, VASP made r²SCAN+rVV10 single points on the same structures for 1099 steps of smaller fragments without spin. Its barriers differed from our DFT code's by a mean 0.004 eV (0.6% of their mean size), and by at most 0.03."], "outcome": "The top is a saddle that was converged on DFT's forces, with a negative curvature along its mode. DFT relaxations from its two sides gave the structures before and after it. Those could stop at 0.05 eV/Å, so either may be a shelf and no true minimum.", "top_above_the_reactants_eV": {"rev-vdW-DF2": 1.37, "r²SCAN+rVV10": 1.28, "optB88-vdW": 1.5, "RPBE": 1.44, "range": "0.22 eV, 16% of their mean size (0.22 eV without RPBE)"}, "reaction_energy_eV": {"rev-vdW-DF2": -0.07, "r²SCAN+rVV10": -0.1, "optB88-vdW": 0.01, "RPBE": -0.09, "range": "0.11 eV, of values near zero (0.11 eV without RPBE)", "signs": "too near zero to tell"}, "rates": {"about": "By transition-state theory, at kT/h over the highest in free energy of the top and the two sides, with no tunnelling, diffusion or count of equivalent paths. Where two fragments meet, a constant is per site, and is to be multiplied by both coverages. The adsorbate's atoms vibrate harmonically on a rigid slab, with imaginary modes and those under 50 cm⁻¹ raised to that, which understates the entropy of what is loosely bound.", "°C": [200, 300, 400], "forward": {"rev-vdW-DF2_zero_point_change_to_the_top_eV": -0.02, "rev-vdW-DF2_prefactor_over_the_top_at_300_°C_per_s": "4.2e+12", "log10_rate_constant_per_s": {"rev-vdW-DF2": [-1.8, 0.8, 2.5], "r²SCAN+rVV10": [-0.8, 1.6, 3.2], "optB88-vdW": [-3.2, -0.4, 1.5], "RPBE": [-2.5, 0.1, 2.0], "range": [2.4, 2.0, 1.7], "range_without_RPBE": [2.4, 2.0, 1.7]}}, "backward": {"rev-vdW-DF2_zero_point_change_to_the_top_eV": -0.13, "rev-vdW-DF2_prefactor_over_the_top_at_300_°C_per_s": "5.7e+10", "log10_rate_constant_per_s": {"rev-vdW-DF2": [-3.1, -0.7, 1.0], "r²SCAN+rVV10": [-2.5, -0.2, 1.4], "optB88-vdW": [-3.8, -1.3, 0.5], "RPBE": [-4.1, -1.5, 0.3], "range": [1.6, 1.3, 1.1], "range_without_RPBE": [1.3, 1.1, 0.9]}}}, "in_rev-vdW-DF2": {"apart": {"Al(CH3)*": "Al to 3 Al and 1 Cu", "H*": "H to 1 Al", "Al*": "Al to 3 Al and 2 Cu", "CH4*": "no bond to the slab"}, "along_the_path": {"before": {"eV_against_the_top_on_the_structures_mesh": -1.55, "parting_Al1–C2_Å": 1.98, "forming_C2–H6_Å": 2.96, "bonded": "Al to 3 Al and 2 Cu; H to 1 Al"}, "top": {"eV_against_the_top_on_the_structures_mesh": 0.0, "parting_Al1–C2_Å": 2.23, "forming_C2–H6_Å": 1.5, "bonded": "Al to 3 Al and 2 Cu"}, "after": {"eV_against_the_top_on_the_structures_mesh": -1.39, "parting_Al1–C2_Å": 3.76, "forming_C2–H6_Å": 1.1, "bonded": "Al to 3 Al and 2 Cu"}}, "at_the_top": {"bonds_to_the_slab_Å": {"Al1–Al(s)": [2.57, 2.62, 2.7], "Al1–Cu(s)": [2.79, 2.81]}, "own_bonds_Å": {"Al1–C2": 2.23, "C2–H3": 1.1, "C2–H4": 1.1, "C2–H5": 1.1, "Al1–H6": 1.73}, "bader_charge_e": -0.29, "bader_charges_e": {"Al1": 0.53, "C2": -0.43, "H3": 0.03, "H4": 0.03, "H5": 0.04, "H6": -0.5}, "work_function_eV": {"clean": 4.09, "with_it": 3.87}, "d_band_centre_of_the_bonded_atoms_when_clean_eV": -3.59, "largest_move_of_a_slab_atom_Å": 0.41, "wavenumbers_cm-1": "1335i 57i 66 111 174 195 226 414 454 757 895 1129 1390 1396 1543 2923 3010 3061", "structure_Å": "Al1 0.00 0.00 1.51; C2 0.45 -1.00 3.45; H3 1.41 -0.70 3.87; H4 -0.35 -0.41 3.94; H5 0.25 -2.06 3.64; H6 0.94 -1.34 2.08; Cu(s) -0.01 -0.17 -1.29; Al(s) 1.20 1.85 0.20; Cu(s) -1.13 -2.01 -0.05; Al(s) 1.42 -1.84 0.15; Al(s) -2.22 0.23 0.13"}}, "notes_on_the_results": {"doubts": ["The minimum just before the top, with the reactants side by side, lies 0.20 eV below them apart, so the barrier from there is that much higher."]}, "run_times": ["a search for a fragment's poses with the learned potential PET-MAD (120 atoms): 274 s on 16 vCPUs (Intel Xeon).", "a search for a step's saddles with the learned potential PET-MAD (121 atoms): 2,324 s on 16 vCPUs (Intel Xeon).", "rev-vdW-DF2 search for a saddle and its ends in our DFT code, with the learned potential PET-MAD choosing the steps, 2 runs (121 atoms): 836 to 2,085 s each on 16 vCPUs (AMD EPYC, Intel Xeon).", "rev-vdW-DF2 relaxation of a slab in our DFT code (115 atoms): 109 s on 16 vCPUs (Intel Xeon).", "rev-vdW-DF2 single point on a slab in our DFT code, with a search for lower electronic states, 3 runs (115 to 121 atoms): 36 to 905 s each on 16 vCPUs (AMD EPYC, Intel Xeon).", "r²SCAN+rVV10 single point on a slab in our DFT code, with a search for lower electronic states, 2 runs (115 to 121 atoms): 228 to 295 s each on 16 vCPUs (AMD EPYC).", "optB88-vdW single point on a slab in our DFT code, with a search for lower electronic states, 2 runs (115 to 121 atoms): 74 to 135 s each on 16 vCPUs (AMD EPYC, Intel Xeon).", "RPBE single point on a slab in our DFT code, with a search for lower electronic states, 2 runs (115 to 121 atoms): 85 to 123 s each on 16 vCPUs (AMD EPYC, Intel Xeon).", "searches for saddles and their ends with a learned potential, and not DFT (121 atoms): 17 s on one shared H100.", "rev-vdW-DF2 force constants of an adsorbate by finite differences in our DFT code (121 atoms): 1,200 s on 16 vCPUs (Intel Xeon)."]}